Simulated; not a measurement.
{"property": "cleavage", "host": "Nb", "host_structure": "bcc", "plane": "(2 1 1)", "series": ["The cleavage of bcc Nb", "The cleavage of bcc crystals on (2 1 1)"], "definition": "The work of separation is the energy to part the crystal at a cut, per unit area, and so is the sum of the two new faces' energies. The rigid one moves the two sides apart with no atom relaxed, and the traction is its slope with the opening. The cut is the one with the lowest relaxed work that was found in the plane's own cell, and the lowest work also counts any wider cell that was searched. Griffith's toughness is the stress intensity at which a sharp mode-I crack on this plane releases the lowest work, by anisotropic elasticity in plane strain. It is given as a range over the directions of the crack's front. It leaves out lattice trapping and plastic flow, so a ductile metal's real toughness is far higher. The z axis is the plane's normal, so a slab's upper face is (2 1 1).", "method": "r²SCAN in VASP 6.6.1 (a patched build), on 12 atoms that are 16.2 Å thick, in a cell of 2.86 × 4.67 Å, with about 12.5 Å of vacuum once they're apart. The learned potential PET-MAD ranked 1 cut of the plane's own cell, and searched the lowest for other forms, in 32 relaxations from shakes and bursts of heat. It searched 3 doubled cells and the 2×2 one likewise, for reconstructions and stepped cuts, in 365 more. r²SCAN then relaxed the starts that are listed, and every value and structure here is DFT's. No atom was added or removed, and a reconstruction of a longer period would be missed. Proposed forms in which a layer peels off, or a whole dense plane of a clean face slides onto other sites, were left out, since in a metastable crystal they begin another phase. The slab's middle, with 4 of its atoms, was held as in the crystal. The rest was relaxed on 80 k-points, and the energy is on 216 k-points, with Methfessel–Paxton smearing of 0.16 eV and, where its faces differ, a dipole correction. A relaxation had that only if the slab has a gap and its two vacuum levels differ by over 1 eV. The closed cell has the same points in the plane, and its cut was opened by lengthening its third vector, with fewer points along that as it opens, which can move the curve's tail by up to 3% of the work. All values are from plane waves to 600 eV and the PAW dataset Nb_sv_GW. Stresses were corrected for the basis's Pulay stress. Moments, parallel on each face, were tried on any d elements among the atoms that lose bonds. A magnetic state is given if it's over 4 meV lower, so where moments are just setting in, a traction can be too high by a few per cent of the peak. PBEsol, RPBE and r²SCAN+rVV10 repeated the key energies, and the traction at r²SCAN's peak, as single points on its structures, strained to their own lattices, but for r²SCAN+rVV10, which is on r²SCAN's. The other functionals had the starting moments of r²SCAN's magnetic states, and tried no others. Bader's charges are from critic2. Neighbours are listed out to 3.49 Å, or to 1.22 times the nearest one's distance if that is more, and gaps are those on the k-mesh. There is no spin–orbit coupling, zero-point motion or temperature.", "known_errors": "The main method missed its check against published measurements, most of them taken from abstracts or at second hand: Griffith's toughness was off by 64% (1.3 MPa√m) at the median of 12 measured planes of metallic crystals, and too low in 9, as plastic flow adds to the real one, and the order was right in 60% of the pairs whose measurements differ by over 30%. The plane of lowest toughness was one that is seen to cleave most readily in 36 of 47 crystals. In a sample of planes, a finer k-mesh or a thicker slab moved the work by under 1%, but by 3% where a face reconstructs deeply. Single points in a second code, our DFT code, on the same structures gave most works within 2%, and all within about 4%. With dispersion a slab still attracts its images: twice the vacuum raised such functionals' works by up to 0.013 J/m², which is 3% of a layered crystal's. A harder search of the wider cells was then added wherever a wider form competes, except in metallic elements, but such a plane may have a still lower one. The traction is that of the cut of the lowest rigid work, and on the learned potential another cut's peak is over 10% lower in 4% of planes.", "doubts": ["Some of these results are doubtful; see the notes after them."], "rigid_work_of_separation_J_per_m2": {"r2SCAN": 5.32, "PBEsol": 5.6, "RPBE": 4.73, "r2SCAN+rVV10": 5.88}, "relaxed_work_of_separation_J_per_m2": {"r2SCAN": 5.05, "PBEsol": 5.28, "RPBE": 4.42, "r2SCAN+rVV10": 5.59}, "relaxed_work_of_separation_in_a_wider_cell_J_per_m2": {"r2SCAN": 4.88, "PBEsol": 5.13, "RPBE": 4.3, "r2SCAN+rVV10": 5.44}, "agreement_on_the_lowest_work": "The methods span 1.14 J/m², or 23% of their mean size.", "peak_traction_GPa": {"r2SCAN": 27.6, "PBEsol": 28.9, "RPBE": 24.8, "r2SCAN+rVV10": 29.0}, "agreement_on_the_traction": "The methods span 4.2 GPa, or 15% of their mean size.", "opening_at_the_peak_r2SCAN_ang": 0.8, "Griffith_toughness_r2SCAN_MPa_sqrt_m": [0.59, 0.62], "stiffness_along_the_normal_r2SCAN_GPa": 205, "cut": {"bonds_broken_in_the_cell": "4 Nb–Nb of 2.86 Å, 4 Nb–Nb of 3.30 Å", "outermost_atoms": "1 Nb on both faces", "gap_between_its_atomic_planes_ang": 1.35, "bonds_broken_per_nm2": 59.9, "rigid_work_per_broken_bond_r2SCAN_eV": 0.56}, "perfect_crystal_r2SCAN": {"space_group": "Im-3m (229)", "conventional_cell_to_which_the_indices_refer": {"a_ang": 3.303}, "atoms": [{"element": "Nb", "neighbours_ang": "8 Nb at 2.861, 6 Nb at 3.303", "bader_charge_e": 0.0}]}, "rigid_opening_r2SCAN": {"columns": ["opening_ang", "energy_J_per_m2", "traction_GPa", "largest_moment_muB"], "rows": ["0 | 0.0 | -0.12 | –", "0.15 | 0.077 | 10.1 | –", "0.3 | 0.292 | 18.1 | –", "0.45 | 0.607 | 23.5 | –", "0.6 | 0.986 | 26.5 | –", "0.8 | 1.534 | 27.6 | –", "1.05 | 2.21 | 26.0 | –", "1.4 | 3.042 | 21.3 | –", "1.9 | 3.932 | 14.5 | –", "2.6 | 4.67 | 7.22 | 0.43", "3.6 | 5.111 | 2.46 | 0.51", "apart | 5.324 | – | 0.52"]}, "starts_on_the_coarser_mesh_r2SCAN": [{"start": "the rigid cut", "work_J_per_m2": 5.05, "ended": "as the one given"}, {"start": "a shake of the best", "work_J_per_m2": 5.05}, {"start": "the potential's lowest", "cells": 2, "cut": "another, which is stepped", "work_J_per_m2": 4.88, "ended": "as the one given"}], "relaxed_slab_r2SCAN": {"work_function_eV": 3.81, "outermost_atoms_of_either_face": [{"element": "Nb", "depth_ang": 0.0, "moved_outwards_ang": -0.22, "moved_sideways_ang": 0.21, "neighbours_ang": "1 Nb at 2.613, 2 Nb at 2.824, 2 Nb at 2.861, 2 Nb at 3.147, 1 Nb at 3.205", "bader_charge_e": -0.17}, {"element": "Nb", "depth_ang": 1.15, "moved_outwards_ang": -0.02, "moved_sideways_ang": 0.07, "neighbours_ang": "2 Nb at 2.824, 2 Nb at 2.847, 3 Nb at 2.864, 2 Nb at 3.147, 2 Nb at 3.303, 1 Nb at 3.325", "bader_charge_e": 0.04}, {"element": "Nb", "depth_ang": 2.48, "moved_outwards_ang": 0.0, "moved_sideways_ang": 0.08, "neighbours_ang": "1 Nb at 2.613, 1 Nb at 2.830, 2 Nb at 2.847, 2 Nb at 2.861, 2 Nb at 2.888, 1 Nb at 3.205, 4 Nb at 3.302, 1 Nb at 3.349", "bader_charge_e": 0.13}], "structure": {"cell_ang": [[2.861, 0.0, 0.0], [0.0, 4.672, 0.0], [0.0, 0.0, 27.3]], "atoms_ang": ["Nb 0.745 2.336 6.473", "Nb 1.838 4.672 7.623", "Nb 2.778 7.008 8.951", "Nb 3.762 9.343 10.335", "Nb 4.768 11.679 11.644", "Nb 5.722 14.015 12.993", "Nb 6.675 16.351 14.342", "Nb 7.629 18.687 15.690", "Nb 8.635 21.023 17.000", "Nb 9.619 23.358 18.383", "Nb 10.558 25.694 19.712", "Nb 11.652 28.030 20.861"]}}, "slab_in_the_wider_cell_r2SCAN": {"cell": "2.86 × 9.34 Å", "sort": "a stepped cut, which shares the atoms otherwise between the sides", "work_function_eV": 4.11, "outermost_atoms_of_either_face": [{"element": "Nb", "depth_ang": 0.0, "neighbours_ang": "3 Nb at 2.677, 2 Nb at 2.861, 1 Nb at 3.128, 2 Nb at 3.203", "bader_charge_e": -0.15}, {"element": "Nb", "depth_ang": 1.09, "neighbours_ang": "1 Nb at 2.675, 1 Nb at 2.822, 2 Nb at 2.849, 2 Nb at 2.861, 1 Nb at 3.203, 2 Nb at 3.259, 1 Nb at 3.356", "bader_charge_e": -0.07}, {"element": "Nb", "depth_ang": 2.35, "neighbours_ang": "2 Nb at 2.844, 2 Nb at 2.861, 3 Nb at 2.877, 2 Nb at 3.263, 3 Nb at 3.358", "bader_charge_e": -0.06}, {"element": "Nb", "depth_ang": 2.5, "neighbours_ang": "1 Nb at 2.680, 1 Nb at 2.787, 2 Nb at 2.822, 4 Nb at 2.857, 1 Nb at 3.128, 1 Nb at 3.228, 2 Nb at 3.260, 2 Nb at 3.318", "bader_charge_e": 0.16}], "structure": {"cell_ang": [[2.861, 0.0, 0.0], [0.0, 9.343, 0.0], [0.0, 0.0, 28.7]], "atoms_ang": ["Nb 1.013 2.336 6.553", "Nb 1.902 9.404 7.645", "Nb 1.902 4.611 7.645", "Nb 2.898 11.679 9.049", "Nb 2.778 7.008 8.901", "Nb 3.795 14.047 10.294", "Nb 3.795 9.312 10.294", "Nb 4.739 16.351 11.632", "Nb 4.792 11.679 11.663", "Nb 5.720 18.687 12.993", "Nb 5.720 14.015 12.993", "Nb 6.674 21.023 14.342", "Nb 6.674 16.351 14.342", "Nb 7.628 23.359 15.690", "Nb 7.628 18.687 15.690", "Nb 8.556 25.695 17.020", "Nb 8.609 21.023 17.052", "Nb 9.553 28.062 18.390", "Nb 9.553 23.327 18.390", "Nb 10.570 30.366 19.783", "Nb 10.450 25.695 19.634", "Nb 11.446 32.763 21.039", "Nb 11.446 27.969 21.039", "Nb 12.335 35.038 22.131"]}}, "notes_on_the_results": {"doubts": ["From either of two starts, a single point for PBEsol's value kept under half the moments of the state that it repeats, so it may be another magnetic state's.", "From either of two starts, a single point for RPBE's value kept under half the moments of the state that it repeats, so it may be another magnetic state's.", "r²SCAN gave the host's atoms at the faces moments of up to 0.52 μB, though the crystal isn't a magnet. It tends to overstate metals' magnetism."]}, "run_times": ["r²SCAN relaxation of the crystal, in VASP (1 atoms): 208 s on 16 vCPUs (AMD EPYC).", "a search of cuts and their faces on the learned potential PET-MAD (12 atoms): 69 s on 16 vCPUs (Intel Xeon).", "r²SCAN relaxation of a slab, in VASP (12 atoms): 3,181 s on 16 vCPUs (AMD EPYC).", "r²SCAN trial of moments, in VASP (12 atoms): 1,137 s on 16 vCPUs (AMD EPYC).", "r²SCAN relaxation of a slab, from a shake, in VASP (12 atoms): 2,648 s on 16 vCPUs (AMD EPYC).", "r²SCAN single point of the closed cell, in VASP (12 atoms): 1,421 s on 16 vCPUs (AMD EPYC).", "r²SCAN single point of a slab, in VASP, 2 runs (12 atoms): 1,043 to 7,723 s each on 16 vCPUs (AMD EPYC, Intel Xeon).", "r²SCAN single point of a partly opened cut, in VASP, 10 runs (12 atoms): 2,831 to 13,911 s each on 16 vCPUs (AMD EPYC, Intel Xeon).", "PBEsol relaxation of the crystal, in VASP (1 atoms): 25 s on 16 vCPUs (AMD EPYC).", "PBEsol single point of the closed cell, in VASP (12 atoms): 385 s on 16 vCPUs (Intel Xeon).", "PBEsol single point of a slab, in VASP, 3 runs (12 atoms): 742 to 3,531 s each on 16 vCPUs (AMD EPYC, Intel Xeon).", "PBEsol single point of a partly opened cut, in VASP (12 atoms): 740 s on 16 vCPUs (AMD EPYC).", "RPBE relaxation of the crystal, in VASP (1 atoms): 26 s on 16 vCPUs (AMD EPYC).", "RPBE single point of the closed cell, in VASP (12 atoms): 374 s on 16 vCPUs (Intel Xeon).", "RPBE single point of a slab, in VASP, 3 runs (12 atoms): 511 to 2,243 s each on 16 vCPUs (AMD EPYC, Intel Xeon).", "RPBE single point of a partly opened cut, in VASP (12 atoms): 818 s on 16 vCPUs (Intel Xeon).", "r²SCAN+rVV10 single point of the closed cell, in VASP (12 atoms): 802 s on 16 vCPUs (Intel Xeon).", "r²SCAN+rVV10 single point of a slab, in VASP, 2 runs (12 atoms): 2,166 to 2,853 s each on 16 vCPUs (AMD EPYC).", "r²SCAN+rVV10 single point of a partly opened cut, in VASP (12 atoms): 2,722 s on 16 vCPUs (AMD EPYC).", "a search of faces in a wider cell on the learned potential PET-MAD, 4 runs (24 to 48 atoms): 132 to 692 s each on 16 vCPUs (AMD EPYC, Intel Xeon).", "r²SCAN relaxation of a slab, in VASP, 2 runs (24 atoms): 1,486 to 4,772 s each on 32 vCPUs (AMD EPYC).", "r²SCAN trial of moments, in VASP (24 atoms): 3,351 s on 32 vCPUs (AMD EPYC).", "r²SCAN single point of a slab, in VASP, 2 runs (24 atoms): 2,616 to 2,706 s each on 32 vCPUs (AMD EPYC).", "PBEsol single point of a slab, in VASP, 2 runs (24 atoms): 1,972 to 1,975 s each on 32 vCPUs (AMD EPYC).", "RPBE single point of a slab, in VASP, 2 runs (24 atoms): 1,218 to 1,506 s each on 32 vCPUs (AMD EPYC, Intel Xeon).", "r²SCAN+rVV10 single point of a slab, in VASP, 2 runs (24 atoms): 2,732 to 3,682 s each on 32 vCPUs (AMD EPYC, Intel Xeon).", "r²SCAN phonons and stiffness of the unstrained crystal, in VASP (32 atoms): 2,210 s on 32 vCPUs (AMD EPYC)."]}